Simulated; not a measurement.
{"formula": "Li5TaO5", "space_group": "C2/c", "property": "lattice thermal conductivity", "of": {"temperature_K": 300}, "method": {"name": "the phonons' Boltzmann equation with three-phonon, four-phonon and isotope scattering, and wave-like tunnelling between branches, on forces from r²SCAN", "program": "The DFT code, phono3py 4.13 and FourPhonon 1.3, with our own scripts for the force constants", "known_error": "In our test of r²SCAN near 300 K on 7 crystals with such strongly damped phonons, it was typically a factor of 1.4 from the measured value, and mostly too low."}, "notes": ["The crystal is taken as perfectly ordered, and any mixing of its elements on one kind of site, as in a solid solution, would usually lower the conductivity, and greatly if their masses differ widely.", "The conductivity is a mean over directions, for the perfect lattice as it is at 0 K, whether or not that survives to this temperature.", "The force constants were fitted to the forces in 70 randomly displaced supercells, with Born charges found by perturbation theory with r²SCAN.", "The strongest bonds set the cubic forces' share, which says little of a loosely held atom.", "The carriers' medians are weighted by the heat that each mode carries, and that of the free path needn't be the product of the other two. These medians follow whichever modes still carry the heat, so more scattering can raise them.", "Branches are counted from the lowest at each wavevector.", "The phonons' mesh has 350 wavevectors, and a listed mode's share of the heat is that of all its equivalent wavevectors together. The modes nearest Γ also stand for the longer waves that the mesh misses, so their shares, and those of the lowest frequencies, depend on the mesh.", "Tunnelling between branches is in the conductivity, and is left out of the shares of the heat and of the medians.", "The grains' walls are taken to scatter every phonon. The values by axis within one grain have the bulk crystal's tunnelling.", "An element's sites are numbered in the order in which the structure lists them.", "Wavevectors q are in the reciprocal axes of the conventional cell.", "The values leave out spin–orbit coupling.", "The remaining notes are on the crystal's structure and ground state.", "In a wide-gap oxide of Ti, V, Nb, Ta, Mo or W, the gap in r²SCAN is typically 0 to 15% below the measured edge of absorption, by our tests."], "caution": "Some of these results are doubtful; see the notes after them.", "values": {"conductivity_W_per_m_K": 3.4, "conductivity_by_axis_W_per_m_K": {"a": 3.5, "b": 3.5, "c": 3.3}, "principal_conductivities_W_per_m_K": [3.2, 3.5, 3.7], "isotopically_pure_conductivity_W_per_m_K": 3.5, "conductivity_in_100_nm_grains_W_per_m_K": 2.7, "conductivity_by_axis_within_one_100_nm_grain_W_per_m_K": {"a": 2.9, "b": 2.6, "c": 2.6}, "frequency_below_which_heat_is_carried_in_100_nm_grains_cm-1": {"50%": 72, "90%": 270}, "percent_of_heat_by_the_lowest_three_branches_in_100_nm_grains": 65, "lattice_thermal_diffusivity_mm2_per_s": 1.2, "isochoric_heat_capacity_MJ_per_m3_K": 2.95, "heat_carriers": {"median_free_path_nm": 21, "median_speed_km_per_s": 3.2, "median_lifetime_ps": 6.3, "percent_of_heat_capacity_that_carries_half_the_heat": 0.58}, "frequency_below_which_heat_is_carried_cm-1": {"50%": 60, "90%": 198}, "percent_of_heat_by_frequency_cm-1": {"0 to 50": 38, "50 to 100": 38, "100 to 150": 12, "150 to 200": 2, "200 to 250": 2, "250 to 300": 2, "300 to 350": 1, "350 to 400": 1, "over 400": 5}, "percent_of_heat_by_branch": {"1": 21, "2": 33, "3": 19, "4": 7, "5": 5, "6": 2, "7 to 66": 13}, "modes_that_carry_the_most_heat": [{"branch": 2, "at": "q = (0, 1/5, 0)", "equivalent_wavevectors": 2, "frequency_cm-1": 29, "speed_km_per_s": 3.9, "lifetime_ps": 50, "percent_of_heat": 4.8}, {"branch": 2, "at": "q = (0, 0, 1/5)", "equivalent_wavevectors": 2, "frequency_cm-1": 27, "speed_km_per_s": 3.6, "lifetime_ps": 44, "percent_of_heat": 3.8}, {"branch": 2, "at": "q = (1/7, 1/5, 0)", "equivalent_wavevectors": 4, "frequency_cm-1": 39, "speed_km_per_s": 3.5, "lifetime_ps": 23, "percent_of_heat": 3.4}, {"branch": 3, "at": "q = (0, 0, 1/5)", "equivalent_wavevectors": 2, "frequency_cm-1": 42, "speed_km_per_s": 5.2, "lifetime_ps": 16, "percent_of_heat": 3.0}, {"branch": 1, "at": "q = (0, 1/5, 0)", "equivalent_wavevectors": 2, "frequency_cm-1": 23, "speed_km_per_s": 3.2, "lifetime_ps": 40, "percent_of_heat": 2.5}, {"branch": 3, "at": "q = (0, 1/5, 1/5)", "equivalent_wavevectors": 4, "frequency_cm-1": 61, "speed_km_per_s": 5.4, "lifetime_ps": 6.3, "percent_of_heat": 2.0}, {"branch": 3, "at": "q = (1/7, 0, −1/5)", "equivalent_wavevectors": 2, "frequency_cm-1": 57, "speed_km_per_s": 5.6, "lifetime_ps": 9.2, "percent_of_heat": 2.0}, {"branch": 2, "at": "q = (1/7, 0, 0)", "equivalent_wavevectors": 2, "frequency_cm-1": 31, "speed_km_per_s": 3.6, "lifetime_ps": 19, "percent_of_heat": 1.9}], "heat_capacity_weighted_anharmonic_linewidth_percent_of_frequency": 4.8, "cubic_forces_at_classical_thermal_displacements_percent_of_harmonic": 18, "four_phonon_percent_of_heat_carrying_phonons_scattering": 9, "tunnelling_percent_of_conductivity": 20}, "structure": {"cell": {"a": 5.664, "b": 9.209, "c": 8.971, "beta": 104.5}, "sites": [["Li", "4e", 0, 0.1703, 0.25], ["Li", "8f", 0.1243, 0.3256, 0.0601], ["Li", "8f", 0.1583, 0.1148, 0.5415], ["Ta", "4e", 0, 0.5875, 0.25], ["O", "4e", 0, 0.3855, 0.25], ["O", "8f", 0.1586, 0.3312, 0.6061], ["O", "8f", 0.1871, 0.1127, 0.0883]], "relaxed_in": "r²SCAN", "starting_structure": "a calculated one from the Materials Project"}, "ground_state": {"method": "r²SCAN", "program": "dft", "energy_above_hull_meV_per_atom": 42, "magnetic_order": "none"}, "notes_on_the_results": {"notes": ["The direction of the lowest principal value lies 21° from c.", "The conductivity would be 8% higher without four-phonon scattering, and unchanged in the relaxation-time approximation.", "Our own correction for the longest sound waves, which phono3py's mesh samples poorly, gives 13% of the conductivity.", "Tunnelling isn't calculated again for the mean values without four-phonon scattering, with one isotope of each element and in grains, but is held at 0.68 W/(m K).", "By the fitted force constants, the lowest optical mode at Γ is 72 cm⁻¹, with 50% of its kinetic energy on Ta and 45% on O (23% on O1 and 15% on O2); and the lowest mode of the waves that double the cell, at q = (0, 0, 1/2), is 52 cm⁻¹, moving the atoms mostly along a, with 61% of its kinetic energy on Ta and 30% on O (11% on O1).", "At 300 K its phonons are strongly damped. Heat then also shifts their frequencies, which is left out, and can change the value by a third or more.", "A separate calculation of its harmonic spectrum, by frozen waves, found no imaginary mode at its own wavevectors.", "The remaining notes are on the crystal's structure and ground state.", "Another structure of this formula, one from the Materials Project in space group C2/m, lies 38 meV per atom below the crystal."]}, "run_times": {"this_property": ["Drawing of randomly displaced supercells: 3 s on 4 vCPUs (Intel Xeon).", "r²SCAN single point, 74 runs: from 6 s (66 atoms, 6 k-points) to 25 s (110 atoms, 4 k-points) on 16 vCPUs, summing to 16 min.", "r²SCAN DFPT permittivity and Born charges with their ground state (22 atoms, 45 k-points, further k-points of its own for the field's response): 13 s on 16 vCPUs (AMD EPYC).", "phono3py and FourPhonon, phonon Boltzmann transport with three-phonon scattering and randomly sampled four-phonon processes, after a fit of force constants to given forces (22 atoms, 350 three-phonon q-points): 7.3 min on 16 vCPUs (Intel Xeon).", "Together these used 6.3 vCPU-hours."]}}